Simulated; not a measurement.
{"formula": "CuMn5O12", "space_group": "C2/m", "property": "infrared spectrum", "method": {"name": "r²SCAN+U+rVV10 (U = 1.7 eV on Mn), from the harmonic vibrations at Γ and the Born charges, with those charges from Berry phases, and with the electronic permittivity in HSE06", "program": "dft", "known_error": "In our tests of r²SCAN on 200 measured infrared and Raman lines of 41 crystals, half of the frequencies were within 1.6% and nine in ten within 7%, soft ones worst, but no intensity was compared with a measurement; none of those tests was on a magnet."}, "notes": ["In our tests HSE06's electronic permittivity was 5% below the measured one in MnO, and 7 to 25% below PBEsol+U's in four oxides.", "By symmetry, the optical modes are 12Ag + 12Bg, seen in Raman spectra alone; and 11Au + 16Bu, seen in infrared spectra alone.", "Only a few kinds of bond are examined in naming a mode's motion, so it may also stretch others.", "The lines are at their harmonic, transverse frequencies, and a negative one is imaginary. Stability away from Γ wasn't calculated. Intensities are areas, averaged over directions and for a mole of the formula as it's written. A relative one has the largest as 100, and is null where symmetry forbids the line. Brackets give the direction of the field that is absorbed. Only the main shares of the kinetic energy are given.", "The remaining notes are on the crystal's structure and ground state.", "r²SCAN binds monovalent Cu in oxides too weakly against divalent Cu and the metal, by about 0.1 eV for each Cu atom in our test against measurement. So it makes Cu₂O unstable against CuO and Cu, though the real one is stable.", "r²SCAN+U+rVV10 can choose the wrong magnetic order, or give one to a crystal that really has none."], "caution": "The crystal's structure or ground state is in some doubt; see the notes after the results.", "values": {"infrared_active_lines": 27, "strongest_line_cm-1": null, "as_calculated_for_the_unstable_structure": {"strongest_line_cm-1": 468, "its_intensity_km_per_mol": 6371, "total_intensity_km_per_mol": 18824, "highest_polar_longitudinal_frequency_cm-1": 692, "lines": [{"frequency_cm-1": -202, "symmetry": "Bg", "relative_intensity": null, "raman_active": true, "kinetic_energy": "O 92%", "motion": "stretches Cu–O"}, {"frequency_cm-1": 40, "symmetry": "Bu (⊥ b)", "relative_intensity": 0, "raman_active": false, "kinetic_energy": "Mn 53%, O 35%"}, {"frequency_cm-1": 40, "symmetry": "Au (∥ b)", "relative_intensity": 0, "raman_active": false, "kinetic_energy": "Mn 53%, O 35%"}, {"frequency_cm-1": 79, "symmetry": "Bu (⊥ b)", "relative_intensity": 0, "raman_active": false, "kinetic_energy": "Mn 53%, O 35%"}, {"frequency_cm-1": 203, "symmetry": "Bg", "relative_intensity": null, "raman_active": true, "kinetic_energy": "Mn 80%, O 20%"}, {"frequency_cm-1": 204, "symmetry": "Bu (⊥ b)", "relative_intensity": 0, "raman_active": false, "kinetic_energy": "Cu 53%, Mn 26%, O 21%"}, {"frequency_cm-1": 217, "symmetry": "Bu (⊥ b)", "relative_intensity": 0, "raman_active": false, "kinetic_energy": "Mn 81%, O 19%"}, {"frequency_cm-1": 217, "symmetry": "Bg", "relative_intensity": null, "raman_active": true, "kinetic_energy": "Mn 81%, O 19%"}, {"frequency_cm-1": 347, "symmetry": "Au (∥ b)", "relative_intensity": 2, "raman_active": false, "kinetic_energy": "Cu 53%, Mn 31%, O 16%"}, {"frequency_cm-1": 350, "symmetry": "Bu (⊥ b)", "relative_intensity": 2, "raman_active": false, "kinetic_energy": "Cu 54%, Mn 30%, O 16%"}, {"frequency_cm-1": 388, "symmetry": "Ag", "relative_intensity": null, "raman_active": true, "kinetic_energy": "Mn 82%, O 18%"}, {"frequency_cm-1": 405, "symmetry": "Bg", "relative_intensity": null, "raman_active": true, "kinetic_energy": "Mn 76%, O 24%"}, {"frequency_cm-1": 406, "symmetry": "Au (∥ b)", "relative_intensity": 0, "raman_active": false, "kinetic_energy": "Mn 83%, O 17%"}, {"frequency_cm-1": 407, "symmetry": "Ag", "relative_intensity": null, "raman_active": true, "kinetic_energy": "Mn 83%, O 17%"}, {"frequency_cm-1": 409, "symmetry": "Bg", "relative_intensity": null, "raman_active": true, "kinetic_energy": "Mn 81%, O 19%"}, {"frequency_cm-1": 409, "symmetry": "Bu (⊥ b)", "relative_intensity": 0, "raman_active": false, "kinetic_energy": "Mn 80%, O 20%"}, {"frequency_cm-1": 430, "symmetry": "Bu (⊥ b)", "relative_intensity": 39, "raman_active": false, "kinetic_energy": "O 79%"}, {"frequency_cm-1": 434, "symmetry": "Bg", "relative_intensity": null, "raman_active": true, "kinetic_energy": "O 79%, Mn 21%", "motion": "stretches Mn–O"}, {"frequency_cm-1": 448, "symmetry": "Ag", "relative_intensity": null, "raman_active": true, "kinetic_energy": "O 99%", "motion": "stretches Cu–O"}, {"frequency_cm-1": 450, "symmetry": "Bu (⊥ b)", "relative_intensity": 1, "raman_active": false, "kinetic_energy": "O 81%, Mn 18%", "motion": "stretches Mn–O"}, {"frequency_cm-1": 450, "symmetry": "Bg", "relative_intensity": null, "raman_active": true, "kinetic_energy": "O 81%, Mn 19%", "motion": "stretches Mn–O"}, {"frequency_cm-1": 468, "symmetry": "Au (∥ b)", "relative_intensity": 100, "raman_active": false, "kinetic_energy": "O 64%, Mn 35%", "motion": "stretches Mn–O"}, {"frequency_cm-1": 469, "symmetry": "Bu (⊥ b)", "relative_intensity": 34, "raman_active": false, "kinetic_energy": "O 89%", "motion": "stretches Mn–O"}, {"frequency_cm-1": 475, "symmetry": "Bu (⊥ b)", "relative_intensity": 38, "raman_active": false, "kinetic_energy": "O 82%, Mn 18%", "motion": "stretches Mn–O"}, {"frequency_cm-1": 477, "symmetry": "Bg", "relative_intensity": null, "raman_active": true, "kinetic_energy": "O 96%"}, {"frequency_cm-1": 477, "symmetry": "Au (∥ b)", "relative_intensity": 9, "raman_active": false, "kinetic_energy": "O 79%", "motion": "stretches Mn–O"}, {"frequency_cm-1": 478, "symmetry": "Bu (⊥ b)", "relative_intensity": 23, "raman_active": false, "kinetic_energy": "O 78%, Mn 22%", "motion": "stretches Mn–O"}, {"frequency_cm-1": 480, "symmetry": "Au (∥ b)", "relative_intensity": 18, "raman_active": false, "kinetic_energy": "O 86%", "motion": "stretches Mn–O"}, {"frequency_cm-1": 482, "symmetry": "Ag", "relative_intensity": null, "raman_active": true, "kinetic_energy": "O 96%"}, {"frequency_cm-1": 486, "symmetry": "Bg", "relative_intensity": null, "raman_active": true, "kinetic_energy": "O 98%", "motion": "stretches Mn–O"}, {"frequency_cm-1": 488, "symmetry": "Au (∥ b)", "relative_intensity": 6, "raman_active": false, "kinetic_energy": "O 92%", "motion": "stretches Mn–O"}, {"frequency_cm-1": 488, "symmetry": "Bu (⊥ b)", "relative_intensity": 12, "raman_active": false, "kinetic_energy": "O 81%", "motion": "stretches Mn–O"}, {"frequency_cm-1": 510, "symmetry": "Ag", "relative_intensity": null, "raman_active": true, "kinetic_energy": "O 99%"}, {"frequency_cm-1": 533, "symmetry": "Bg", "relative_intensity": null, "raman_active": true, "kinetic_energy": "O 100%", "motion": "stretches Mn–O"}, {"frequency_cm-1": 538, "symmetry": "Ag", "relative_intensity": null, "raman_active": true, "kinetic_energy": "O 100%", "motion": "stretches Mn–O"}, {"frequency_cm-1": 544, "symmetry": "Ag", "relative_intensity": null, "raman_active": true, "kinetic_energy": "O 95%"}, {"frequency_cm-1": 551, "symmetry": "Au (∥ b)", "relative_intensity": 3, "raman_active": false, "kinetic_energy": "O 87%", "motion": "stretches Cu–O and Mn–O"}, {"frequency_cm-1": 571, "symmetry": "Ag", "relative_intensity": null, "raman_active": true, "kinetic_energy": "O 90%", "motion": "stretches Mn–O"}, {"frequency_cm-1": 572, "symmetry": "Bu (⊥ b)", "relative_intensity": 2, "raman_active": false, "kinetic_energy": "O 72%, Mn 23%", "motion": "stretches Mn–O"}, {"frequency_cm-1": 576, "symmetry": "Bg", "relative_intensity": null, "raman_active": true, "kinetic_energy": "O 86%", "motion": "stretches Mn–O"}, {"frequency_cm-1": 584, "symmetry": "Au (∥ b)", "relative_intensity": 0, "raman_active": false, "kinetic_energy": "O 88%", "motion": "stretches Mn–O"}, {"frequency_cm-1": 584, "symmetry": "Ag", "relative_intensity": null, "raman_active": true, "kinetic_energy": "O 88%", "motion": "stretches Mn–O"}, {"frequency_cm-1": 589, "symmetry": "Bg", "relative_intensity": null, "raman_active": true, "kinetic_energy": "O 86%", "motion": "stretches Mn–O"}, {"frequency_cm-1": 590, "symmetry": "Bu (⊥ b)", "relative_intensity": 0, "raman_active": false, "kinetic_energy": "O 85%", "motion": "stretches Mn–O"}, {"frequency_cm-1": 592, "symmetry": "Ag", "relative_intensity": null, "raman_active": true, "kinetic_energy": "O 100%"}, {"frequency_cm-1": 596, "symmetry": "Au (∥ b)", "relative_intensity": 0, "raman_active": false, "kinetic_energy": "O 98%", "motion": "stretches Mn–O"}, {"frequency_cm-1": 603, "symmetry": "Bu (⊥ b)", "relative_intensity": 3, "raman_active": false, "kinetic_energy": "O 72%, Cu 20%", "motion": "stretches Cu–O"}, {"frequency_cm-1": 603, "symmetry": "Ag", "relative_intensity": null, "raman_active": true, "kinetic_energy": "O 98%", "motion": "stretches Mn–O"}, {"frequency_cm-1": 617, "symmetry": "Au (∥ b)", "relative_intensity": 0, "raman_active": false, "kinetic_energy": "O 100%", "motion": "stretches Mn–O"}, {"frequency_cm-1": 617, "symmetry": "Ag", "relative_intensity": null, "raman_active": true, "kinetic_energy": "O 100%", "motion": "stretches Mn–O"}, {"frequency_cm-1": 639, "symmetry": "Bu (⊥ b)", "relative_intensity": 3, "raman_active": false, "kinetic_energy": "O 64%, Mn 35%", "motion": "stretches Mn–O"}]}}, "structure": {"cell": {"a": 4.943, "b": 8.627, "c": 8.907, "beta": 80.06}, "sites": [["Cu", "2a", 0, 0, 0], ["Mn", "2d", 0, 0.5, 0.5], ["Mn", "4g", 0, 0.3314, 0], ["Mn", "4h", 0, 0.1666, 0.5], ["O", "4i", 0.1326, 0, 0.6076], ["O", "4i", 0.2916, 0, 0.1053], ["O", "8j", 0.1327, 0.3335, 0.6078], ["O", "8j", 0.2064, 0.1706, 0.8901]], "relaxed_in": "r²SCAN+U+rVV10 (U = 1.7 eV on Mn)", "starting_structure": "a calculated one from the Alexandria database"}, "ground_state": {"method": "r²SCAN+U+rVV10", "program": "dft", "energy_above_hull_meV_per_atom": 126, "magnetic_order": "ferrimagnetic", "kind_of_order_is_decided_in_this_method": false}, "notes_on_the_results": {"notes": ["No line or strength counts as a value, since the structure is unstable.", "The Born charges, as means over directions and each element's atoms, are 2.34 for Cu, 4.45 for Mn and −2.05 for O. A line's dipole needn't follow from the mean Born charges, since their principal values run from 0.45 to 3.55 for Cu, from 1.08 to 6.97 for Mn and from −3.05 to −0.31 for O.", "An imaginary frequency means that in r²SCAN+U+rVV10 the crystal would distort along that vibration. Moving the atoms along the vibration at 202i cm⁻¹ would lower the space group to P-1.", "The remaining notes are on the crystal's structure and ground state.", "The magnetic order is undecided, since the lowest states are too close to rank with confidence.", "The crystal has moments on Cu, which has no U, and in our tests on such compounds the gap in r²SCAN+U+rVV10 was typically a third of HSE06's."]}, "run_times": {"this_property": ["r²SCAN+U+rVV10 finite-difference Γ-point phonons with their ground state (18 atoms, 245 k-points, spin-polarised): 11 min on 16 vCPUs (AMD EPYC).", "r²SCAN+U+rVV10 single point with Berry-phase polarisation, 31 runs (18 atoms, 320 k-points, spin-polarised): 18 s to 2.3 min each on 16 vCPUs, summing to 45 min.", "HSE06 single point (18 atoms, 48 k-points, spin-polarised): 2.3 min on 16 vCPUs (AMD EPYC).", "HSE06 DFPT permittivity and Born charges with their ground state (18 atoms, 48 k-points, further k-points of its own for the field's response, spin-polarised): 13 min on 32 vCPUs (Intel Xeon).", "Together these used 22 vCPU-hours."]}}